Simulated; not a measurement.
{"formula": "LaNiAu", "space_group": "P2_1/c", "property": "plasma frequency and Fermi velocity", "method": {"name": "r²SCAN", "program": "The DFT code and BoltzTraP2 26.3.1", "known_error": "In our tests on 28 metals, its plasma frequencies missed the measured ones by 13% in the median and were mostly too high, most of all in the magnets Fe and FeSn, at 1.7 and 2.6 times the measured."}, "notes": ["BoltzTraP2 interpolated the bands from 4826 irreducible k-points. The sums over the Fermi surface are at 300 K, without spin–orbit coupling. The plasma frequency is Drude's, unscreened. All electrons are taken to have one mean free path λ, which isn't calculated. Correlations that make electrons heavier are left out."], "structure": {"cell": {"a": 6.3, "b": 5.517, "c": 7.664, "beta": 111.75}, "sites": [["La", "4e", 0.1943, 0.1093, 0.3754], ["Ni", "4e", 0.1718, 0.6138, 0.5286], ["Au", "4e", 0.4045, 0.5938, 0.3004]], "relaxed_in": "r²SCAN", "starting_structure": "a calculated one from the Alexandria database"}, "values": {"plasma_frequency_eV": 2.77, "rms_fermi_velocity_1e5_m_per_s": 3.16, "resistivity_times_mean_free_path_1e-16_ohm_m2": 21.9, "lowest_plasma_frequency_eV": 2.42, "highest_plasma_frequency_eV": 3.01, "resistivity_times_mean_free_path_along_best_axis_1e-16_ohm_m2": 19.4, "resistivity_times_mean_free_path_along_worst_axis_1e-16_ohm_m2": 27.2}, "ground_state": {"method": "r²SCAN", "program": "dft", "energy_above_hull_meV_per_atom": 68, "magnetic_order": "none"}, "notes_on_the_results": {"notes": ["The plasma frequency is 3.01 eV at 6° from c, 2.86 along b and 2.42 at 6° from the normal to the bc plane, with a root mean square of 2.77. On their own k-mesh, these sums have 0.61 states per eV and atom at the Fermi level.", "The resistivity times λ is 19.4 × 10⁻¹⁶ Ω m² at 7° from c, 20.6 along b and 27.2 at 7° from the normal to the bc plane, with a harmonic mean of 21.9."]}, "run_times": {"this_property": ["r²SCAN single point with band energies, 14 runs (12 atoms, 180 k-points): from 35 s (bands at 92 k-points) to 96 s (bands at 965 k-points) on 16 vCPUs (Intel Xeon), summing to 14 min.", "BoltzTraP2, band interpolation and Boltzmann transport, 4 runs (12 atoms, 7 bands): from 3 s (92 irreducible k-points) to 13 s (1,743 irreducible k-points) on 4 vCPUs (AMD EPYC), summing to 23 s.", "BoltzTraP2, band interpolation and Boltzmann transport (12 atoms, 7 bands, 4,826 irreducible k-points): 52 s on 32 vCPUs (AMD EPYC).", "Together these used 4.2 vCPU-hours."]}}